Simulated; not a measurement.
{"formula": "LiGaPo2", "space_group": "I-42d", "property": "relaxed structure and formation energy", "method": {"name": "r²SCAN+rVV10", "program": "our DFT code", "known_error": "On compounds with a large volume per atom in our tests, it missed measured formation enthalpies by 0.06 eV per atom and volumes by 1.7% on average."}, "notes": ["A learned potential took the relaxation's first steps, and DFT finished it. No distortion of lower symmetry was looked for, except any that an order of spins or orbitals brings, so the crystal may be unstable against one.", "The values with spin–orbit coupling rest on a further run, with no atom moved. All the others leave it out. In our tests on six compounds, our DFT code and VASP differed by 0.01 eV per atom on average in the coupling's effect on the formation energy.", "The hull is built from a list of measured and predicted phases of these elements, in the same method. Most of those were relaxed by a learned potential and then loosely by DFT, which in a few left the potential's cell as it was.", "Without spin–orbit coupling, which lowers free atoms of Tl, Pb, Bi and Po, the cohesive energy is too high.", "The density takes Po's mass number as 209.", "Nearly all the compounds of Po from which the hull is built are copies of like elements' compounds, so a missing competing phase is likelier than usual.", "Polonium has no stable isotope, so this crystal is radioactive.", "Its two gaps alone don't show whether spin–orbit coupling has inverted the bands.", "Without spin–orbit coupling, the gap in r²SCAN+rVV10 of a compound of Pb, Bi or Po can be far wider than the real one, as it is in PbTe and Bi₂Te₃.", "With spin–orbit coupling a gap in r²SCAN+rVV10 is usually too narrow, unless the bands are inverted, so it needn't be nearer the real one than the gap without."], "values": {"formation_energy_eV_per_atom": -0.484, "energy_above_hull_meV_per_atom": 18, "cohesive_energy_eV_per_atom": 2.87, "band_gap_eV": 1.12, "gap_is_direct": true, "least_direct_gap_eV": 1.12, "density_g_per_cm3": 6.34, "volume_Å3_per_atom": 32.4, "magnetic_order": "none", "formation_energy_with_spin_orbit_eV_per_atom": -0.406, "band_gap_with_spin_orbit_eV": 0.35, "least_direct_gap_with_spin_orbit_eV": 0.35, "dimensions_of_bonding": 3, "is_polar": false, "nearest_neighbours_Å": {"Ga–Po": 2.72, "Li–Po": 2.81}, "neighbours": {"Li": "4 Po at 2.81 Å [tetrahedron, angles 107 to 115°]", "Ga": "4 Po at 2.72 Å [tetrahedron]", "Po": "2 Ga at 2.72 Å and 2 Li at 2.81 Å"}, "lowest_mixture_of_other_formulas": [{"formula": "LiGa3Po5", "space_group": "R3", "share_of_atoms": 0.75, "formation_energy_eV_per_atom": -0.342, "structure_is_by_analogy": true}, {"formula": "Li2Po", "space_group": "Fm-3m", "share_of_atoms": 0.25, "formation_energy_eV_per_atom": -0.981, "structure_is_by_analogy": true}], "energy_above_that_mixture_meV_per_atom": 18}, "structure": {"cell": {"a": 6.534, "c": 12.141}, "sites": [["Li", "4a", 0, 0, 0], ["Ga", "4b", 0, 0, 0.5], ["Po", "8d", 0.2619, 0.25, 0.125]], "relaxed_in": "r²SCAN+rVV10", "before_relaxation": {"source": "a calculated one, made by putting other elements into a structure from the Materials Project or the Crystallography Open Database, with its cell estimated from like compounds, by learned potentials and a fit to DFT's volumes", "space_group": "I-42d", "cell": {"a": 6.587, "c": 12.301}, "sites": [["Li", "4a", 0, 0, 0], ["Ga", "4b", 0, 0, 0.5], ["Po", "8d", 0.2637, 0.25, 0.125]]}}, "notes_on_the_results": {"notes": ["The formation energy is relative to bcc Li, α-Ga and simple cubic Po.", "Another structure of this formula, one built by analogy with a form of LiGaSe₂, in space group Pna2_1, lies 5 meV per atom above the crystal, which counts as a tie, and has nearly the same volume.", "The relaxed crystal is itself among the listed phases, one built by analogy with a form of LiGaTe₂.", "No moments survive from a start with parallel spins.", "The band gap is direct, at Γ."]}, "run_times": {"relaxation_and_ground_state": ["Our DFT code, r²SCAN+rVV10 single point, 3 runs (8 atoms): from 16 s (3×3×3 k-mesh) to 40 s (32 k-points, spin-polarised) on 4 vCPUs, summing to 87 s.", "Our DFT code, r²SCAN+rVV10 relaxation (8 atoms, 32 k-points, 9 steps): 4.7 min on 4 vCPUs (Intel Xeon Platinum 8488C).", "Our DFT code, r²SCAN+rVV10 single point with band energies, 2 runs (8 atoms, 32 k-points): 17 s (bands at 3 k-points) and 34 s (bands at 39 k-points) on 4 vCPUs.", "Our DFT code, r²SCAN+rVV10+SOC single point with band energies, 2 runs (8 atoms, 3×3×3 k-mesh): 59 s (bands at 9 k-points) and 8.0 min (with a search for the band edges over many further k-points) on 4 vCPUs.", "Together these used 64 vCPU-minutes."]}}